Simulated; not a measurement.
{"formula": "Mg5ScS6", "space_group": "C2/m", "property": "magnetic moments under pressure", "method": {"name": "r²SCAN, from cells of slightly less and more volume with the shape and atoms relaxed, at 0 K", "program": "dft", "known_error": "In our tests of r²SCAN on three strongly magnetic metals, the net moment's fall with pressure was within 12% of the measured one in two of them, but three times too small in YFe₂, and in 29 crystals whose d ln m/d ln V was 1 or more, another meta-GGA found no magnetic order in half, and typically differed by a factor of two in the rest."}, "notes": ["The remaining notes are on the crystal's structure and ground state.", "r²SCAN can give a metal moments that are too large, or that the real one lacks, and can choose the wrong order."], "caution": "Some of these results are doubtful; see the notes after them.", "values": {"log_moment_slope_with_log_volume": null, "hydrostatic_bulk_modulus_GPa": null}, "structure": {"cell": {"a": 6.397, "b": 11.095, "c": 6.407, "beta": 109.42}, "sites": [["Mg", "2a", 0, 0, 0], ["Mg", "4g", 0, 0.3328, 0], ["Mg", "4h", 0, 0.1669, 0.5], ["Sc", "2d", 0, 0.5, 0.5], ["S", "4i", 0.2473, 0, 0.754], ["S", "8j", 0.2468, 0.1689, 0.2478]], "relaxed_in": "r²SCAN", "starting_structure": "a calculated one from the Alexandria database"}, "ground_state": {"method": "r²SCAN", "program": "dft", "energy_above_hull_meV_per_atom": 78, "magnetic_order": "antiferromagnetic"}, "notes_on_the_results": {"notes": ["Under pressure the cell's shape doesn't follow smoothly, so the numbers that follow may be far off, and don't count as results. With 2% less and more volume (steps of 0.02 in ln V), and the shape and atoms relaxed, in the same magnetic order, the pressure changes by +1.62 and −1.44 GPa, which is a bulk modulus of 76.6 GPa. Each 1% of volume changes a by 0.37%, b by 0.30% and c by 0.31%, and the angles too. The integral of the spin density's size, which is 0.08 μB per atom, changes by −3.08% when squeezed and by +2.63% when stretched, so d ln m/d ln V is 1.43.", "The remaining notes are on the crystal's structure and ground state.", "In its magnetic order, a distortion strains the crystal by up to 0.2% and shifts atoms by up to 0.02 Å, which is averaged out in the structure that is given.", "The ground state's Fermi level lies about 0.4 eV above a gap of about 3.2 eV, with 2 electrons between them for every 24 atoms."]}, "run_times": {"this_property": ["r²SCAN relaxation in a fixed cell, 11 runs (24 atoms, 240 k-points, spin-polarised): from 2.7 min (2 steps) to 13 min (4 steps) on 16 vCPUs, summing to 66 min."]}}